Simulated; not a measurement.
{"formula": "Ba2BeNpSe5", "space_group": "Cmc2_1", "property": "Mössbauer parameters", "of": {"nucleus": "237Np"}, "method": {"name": "r²SCAN+rVV10", "program": "dft", "known_error": "In our tests its isomer shifts missed 6 measured ones by 6 mm/s on average, of a range of 92."}, "notes": ["The parameters are for atoms at rest. They are calculated with harder PAW data than usual. Velocities are for the γ ray of 59.54 keV. The coupling is eQVzz, for the ground level's tabulated quadrupole moment Q of +3886 mb (Stone, IAEA, INDC(NDS)-0833, 2021).", "The isomer shift is against NpAl₂, from the density at the nucleus by a straight line that is fitted to the measured shifts of 6 sites. So few sites, of which only one is in a metal, make the known error itself unsure. The one of Np(VI) was missed by 16 mm/s when it was left out of the fit. We haven't compared this nucleus's calculated couplings with measured ones.", "Spin–orbit coupling is left out, which can move the gradients at and beside Np. In our tests it moved some heavy elements' by next to nothing, and Bi's in Bi₂Se₃ by over half.", "The gradients are those of the magnetic state, whose order, uneven filling of the orbitals or slight distortion can give a site a gradient or an asymmetry that the structure's symmetry forbids.", "The remaining notes are on the crystal's structure and ground state.", "A partly filled 5f shell has several states in r²SCAN, and a calculation can end in one that is up to 0.1 eV per atom above the lowest, with another gap and another ranking of the magnetic orders.", "The ground state's moments on neptunium are the spins alone, without the orbital moments that spin–orbit coupling brings. The real moments on neptunium, and their order, may be quite different, or they may vanish.", "r²SCAN puts the filled 5f levels of neptunium too high and the empty ones too low, so the real gap may be much wider than r²SCAN's.", "With spin–orbit coupling a gap in r²SCAN+rVV10 is usually too narrow, so it needn't be nearer the real one than the gap without.", "r²SCAN+rVV10 can choose the wrong magnetic order, or give one to a crystal that really has none."], "caution": "The crystal's structure or ground state is in some doubt; see the notes after the results.", "structure": {"cell": {"a": 4.22, "b": 18.143, "c": 13.343}, "sites": [["Ba", "4a", 0, 0.1164, 0], ["Ba", "4a", 0, 0.1218, 0.3548], ["Be", "4a", 0, 0.4404, 0.2763], ["Np", "4a", 0, 0.1918, 0.6667], ["Se", "4a", 0, 0.0389, 0.6868], ["Se", "4a", 0, 0.3024, 0.0241], ["Se", "4a", 0, 0.3151, 0.3136], ["Se", "4a", 0, 0.343, 0.6762], ["Se", "4a", 0, 0.4999, 0.4164]], "relaxed_in": "r²SCAN+rVV10", "starting_structure": "a calculated one from the Alexandria database"}, "values": {"sites": {"Np": {"isomer_shift_mm_per_s": 0, "quadrupole_coupling_mm_per_s": null}}}, "ground_state": {"method": "r²SCAN+rVV10", "program": "dft", "energy_above_hull_meV_per_atom": 31, "magnetic_order": "antiferromagnetic"}, "notes_on_the_results": {"notes": ["At Np the calculation gives a quadrupole coupling eQVzz of +23.72 mm/s, from Vzz = +12.1 at 70° to its shortest bond (to Se) and η = 0.69, with Vzz in 10²¹ V/m².", "No quadrupole coupling is given as a value, since the f shell may be partly filled, and this calculation can't be relied on for which of its orbitals are filled.", "No hyperfine field is given, since at Np it usually comes mostly from the 5f electrons' orbital moment, which needs spin–orbit coupling.", "The remaining notes are on the crystal's structure and ground state.", "The ground state's band edges weren't searched for again with spin–orbit coupling, so its gap with that may be too wide."]}, "run_times": {"this_property": ["r²SCAN+rVV10 single point with electric field gradients (36 atoms, 40 k-points, spin-polarised, 800 eV cutoff): 16 min on 32 vCPUs (Intel Xeon)."]}}